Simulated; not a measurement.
{"formula": "YbMnGe", "space_group": "Pnma", "property": "magnetic moments under pressure", "method": {"name": "r²SCAN, from cells of slightly less and more volume with the shape and atoms relaxed, at 0 K", "program": "dft", "known_error": "In our tests of r²SCAN on three strongly magnetic metals, the net moment's fall with pressure was within 12% of the measured one in two of them, but three times too small in YFe₂, and in 29 crystals whose d ln m/d ln V was 1 or more, another meta-GGA found no magnetic order in half, and typically differed by a factor of two in the rest."}, "notes": ["r²SCAN can give V, Cr or Mn moments that are too large, or that the real metal lacks, and may then make it far too soft. In one test, on ten metals in which a third or more of the atoms were of those elements and had at least 1 μB, three bulk moduli were 24 to 43% below the measured ones, and the rest within 18%.", "The values leave out spin–orbit coupling.", "The remaining notes are on the crystal's structure and ground state.", "r²SCAN binds trivalent Yb too weakly, by about 0.6 eV for each Yb atom beyond its usual error, and divalent YbCl₂ by 0.4, in our tests against measurement. It also puts Yb's filled 4f levels too high, which narrows the gap of a compound of divalent Yb or closes it.", "r²SCAN can give a metal moments that are too large, or that the real one lacks, and can choose the wrong order.", "r²SCAN's large moments on Mn made several metals' volumes over 5% too large in our tests."], "caution": "The crystal's structure or ground state is in some doubt; see the notes after the results.", "structure": {"cell": {"a": 7.136, "b": 4.249, "c": 7.926}, "sites": [["Yb", "4c", 0.0167, 0.25, 0.1854], ["Mn", "4c", 0.14, 0.25, 0.5632], ["Ge", "4c", 0.2755, 0.25, 0.8871]], "relaxed_in": "r²SCAN", "starting_structure": "a measured one from the Crystallography Open Database"}, "values": {"log_moment_slope_with_log_volume": 0.37, "hydrostatic_bulk_modulus_GPa": 65.8}, "ground_state": {"method": "r²SCAN", "program": "dft", "energy_above_hull_meV_per_atom": 0, "magnetic_order": "antiferromagnetic"}, "notes_on_the_results": {"notes": ["With 2% less and more volume (steps of 0.02 in ln V), and the shape and atoms relaxed, in the same magnetic order, the pressure changes by +1.37 and −1.26 GPa, which is a bulk modulus of 65.8 GPa. Each 1% of volume changes a by 0.32%, b by 0.27% and c by 0.41%.", "The integral of the spin density's size, which is 1.52 μB per atom, changes by −0.77% when squeezed and by +0.73% when stretched, so d ln m/d ln V is 0.37.", "The remaining notes are on the crystal's structure and ground state.", "Spin–orbit coupling takes the ground state's density of states at the Fermi level from 0.61 to 2.59 per eV per atom. So large a change may come from a sharp peak, and is then unreliable."]}, "run_times": {"this_property": ["r²SCAN relaxation in a fixed cell, 6 runs (12 atoms, 400 k-points, spin-polarised): from 4.2 min (1 step) to 16 min (4 steps) on 16 vCPUs, summing to 52 min."]}}